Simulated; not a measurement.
{"formula": "Ba6Pd2Zn", "space_group": "P-31m", "property": "relaxed structure and formation energy", "method": {"name": "r²SCAN", "program": "dft", "known_error": "On alloys and other crystals with few anions or none in our tests, it missed measured formation enthalpies by 0.05 eV per atom and volumes by 1.5% on average. Its competing phases and elements may have used any of our builds. Put on one zero, their energies agreed within 0.13 meV per atom in nine of ten, but about one magnetic run in fifty ended in another state."}, "notes": ["A learned potential took the relaxation's first steps, and DFT finished it. No distortion of lower symmetry was looked for, except any that an order of spins or orbitals brings, so the crystal may be unstable against one.", "In our tests the cohesive energies of 22 transition metals missed by 0.4 eV per atom on average, and a compound carries its elements' errors in proportion.", "The states at the Fermi level are averaged over about 0.1 eV.", "Our list of phases has no other structure of this formula, so none was compared."], "values": {"formation_energy_eV_per_atom": null, "energy_above_hull_meV_per_atom": null, "cohesive_energy_eV_per_atom": 2.75, "band_gap_eV": 0.0, "states_at_fermi_level_per_eV_per_atom": 0.53, "unenhanced_sommerfeld_coefficient_mJ_per_K2_per_mol_of_atoms": 1.26, "density_g_per_cm3": 4.27, "volume_Å3_per_atom": 47.61, "magnetic_order": "antiferromagnetic", "kind_of_order_is_decided_in_this_method": false, "net_moment_μB_per_formula_unit": 0.0, "dimensions_of_bonding": 3, "is_polar": false, "nearest_neighbours_Å": {"Ba–Pd": 3.18, "Ba–Zn": 3.45}, "neighbours": {"Ba": "2 Pd at 3.18 Å and 1 Zn at 3.45 Å", "Pd": "6 Ba at 3.18 Å [octahedron]", "Zn": "6 Ba at 3.45 Å [octahedron]"}, "lowest_mixture_of_other_formulas": null, "energy_above_that_mixture_meV_per_atom": null}, "structure": {"cell": {"a": 8.032, "c": 7.67}, "sites": [["Ba", "6k", 0.3462, 0, 0.234], ["Pd", "2c", "1/3", "2/3", 0], ["Zn", "1b", 0, 0, 0.5]], "relaxed_in": "r²SCAN", "before_relaxation": {"source": "a calculated one from the Alexandria database", "space_group": "P-31m", "cell": {"a": 8.08, "c": 7.653}, "sites": [["Ba", "6k", 0.3445, 0, 0.2347], ["Pd", "2c", "1/3", "2/3", 0], ["Zn", "1b", 0, 0, 0.5]]}}, "notes_on_the_results": {"notes": ["The hull is built from a list of measured and predicted phases of these elements, in the same method. Most of those were relaxed by a learned potential and then loosely by DFT, which in a few left the potential's cell as it was. Unlike the crystal, the competing phases and elements weren't searched for opposed orders of spins that no one atom holds, which could lower some of them.", "The formation energy is relative to bcc Ba, fcc Pd (ferromagnetic in r²SCAN, unlike the real metal; the moments lower that metal by about 10 meV per Pd atom) and hcp Zn. The magnetic state that is counted for Ba may not be the lowest in this method, and a lower one would raise the formation energy.", "The magnetic order is undecided, since the lowest states are too close to rank with confidence. Each spin is spread over several atoms or lies between them. The spin density's absolute value adds up to 1.15 μB per formula unit, and the moments within atomic spheres, without their signs, to 0.11. The state that counts as parallel spins has a net moment of 0.09 μB per formula unit, though part of that state's own spin density is opposed, so that its absolute value adds up to 1.25. DFT often gives a metal weak moments that the real one lacks, so this one's may not be real."]}, "run_times": {"relaxation_and_ground_state": ["The learned potential PET-MAD, first guess at the structure, which DFT may not use (9 atoms): 15 s on 4 vCPUs (AMD EPYC).", "r²SCAN single point, 6 runs (9 atoms): from 9 s (96 k-points, light settings) to 53 s (96 k-points, spin-polarised, light settings) on 4 vCPUs (AMD EPYC), summing to 3.4 min.", "r²SCAN single point, 3 runs (18 atoms, 48 k-points, spin-polarised, light settings): 32 to 82 s each on 16 vCPUs (AMD EPYC), summing to 3.0 min.", "r²SCAN relaxation, 3 runs (9 atoms): from 10 s (252 k-points, 3 steps) to 47 s (5×5×5 k-mesh, spin-polarised, 6 steps) on 16 vCPUs (AMD EPYC), summing to 89 s.", "r²SCAN single point, 13 runs (spin-polarised): from 67 s (9 atoms, 4×4×4 k-mesh, light settings) to 12 min (18 atoms, 324 k-points) on 4 vCPUs (Intel Xeon), summing to 71 min.", "r²SCAN relaxation (18 atoms, 144 k-points, spin-polarised, 2 steps): 3.1 min on 16 vCPUs (Intel Xeon).", "r²SCAN single point with band energies (18 atoms, 144 k-points, bands at 51 k-points, spin-polarised): 13 min on 4 vCPUs (Intel Xeon).", "Together these used 7.8 vCPU-hours."]}}